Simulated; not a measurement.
{"formula": "Hf3Zr3CrBi2", "space_group": "P-62m", "property": "magnetocrystalline anisotropy and orbital moments", "method": {"name": "r²SCAN with spin–orbit coupling, in the projected form, by second variation, summed by tetrahedra", "program": "dft", "known_error": "On 20 ferromagnetic metals in our tests, given their measured structures and orders, it had the measured easy direction for 16 and the anisotropy constant within a factor of two for 10, but another order can reverse its sign. r²SCAN has no unique form for spins that can tilt. On 60 random magnets with small cells, in the DFT code but with smearing, older PAW data and coarser k-meshes, the spin–orbit part in its multicollinear form, which we trust less, differed from the projected form's by a median of 21%, and had the other sign for 6. In the projected form, second variation came within 10% of self-consistent runs for 56 of the 58 of those that had both."}, "notes": ["With so heavy an element, second variation can be a third off a self-consistent result.", "The anisotropy is for 0 K, and includes the dipolar energy. We haven't tested the orbital moments against measurements.", "The remaining notes are on the crystal's structure and ground state.", "r²SCAN can give a metal moments that are too large, or that the real one lacks, and can choose the wrong order."], "caution": "Some of these results are doubtful; see the notes after them.", "structure": {"cell": {"a": 7.801, "c": 3.827}, "sites": [["Hf", "3f", 0.2356, 0, 0], ["Zr", "3g", 0.608, 0, 0.5], ["Cr", "1b", 0, 0, 0.5], ["Bi", "2c", "1/3", "2/3", 0]], "relaxed_in": "r²SCAN", "starting_structure": "a calculated one from the Open Quantum Materials Database"}, "values": {"anisotropy_constant_MJ_per_m3": 0.091, "anisotropy_energy_meV_per_magnetic_atom": 0.11, "easy_axis": "c", "direction_is_clear_of_the_k_point_error": false, "spin_magnetisation_T": 0.15, "orbital_moments_μB": {"spins along c": {"Zr": -0.008, "Cr": -0.066}, "spins along a": {"Zr": -0.012, "Cr": -0.096}}}, "ground_state": {"method": "r²SCAN", "program": "dft", "energy_above_hull_meV_per_atom": null, "magnetic_order": "ferromagnetic", "kind_of_order_is_decided_in_this_method": false}, "notes_on_the_results": {"notes": ["Spin–orbit coupling is added to the collinear state by second variation. In r²SCAN the spin moments within atomic spheres are Cr 2.55 μB.", "The easy axis comes out as c. Spins at right angles to it, along a, cost 0.114 meV per magnetic atom more, so K = 0.091 MJ/m³, to within about 0.124 from the k-points and how they are summed. K is too near its error, so which direction is easier isn't settled.", "In meV per magnetic atom, the energy along a less that along c is made of −0.217 from spin–orbit coupling in second variation with smearing, +0.312 from removing the smearing and +0.019 from the dipolar fields between the atoms (without a sample's shape). Half the change in each element's spin–orbit energy is Hf −0.472, Zr +0.052, Cr +0.051, Bi +0.053. That splits what two elements cause together equally between them, and would add up to the first part if second order were exact. Here the shares add up to −0.316, which is far from it, so they are at best a rough guide to which element causes the anisotropy.", "Orbital moments are means over a site's atoms, projected on orthogonalised (Löwdin) atomic orbitals, in second variation, and positive where parallel to the atom's spin.", "The anisotropy field 2|K|/M would be 1.49 T and the hardness 2.21, but no field, magnetic hardness or energy product is given as a value, since K's sign isn't settled.", "The dipolar part is summed over the spin density of the run without spin–orbit coupling. It leaves out each atom's field on itself, taking an atom to be all the points that lie nearest to it. With touching spheres as the atoms, it would be +0.016 meV per magnetic atom, in place of +0.019.", "In its projected form, r²SCAN sees the spin density only along the direction that is being tested, so a tilt of the spins away from that direction has no exchange field.", "The finest k-mesh has 6,750 points. The directions' energies are summed on it by tetrahedra, which have no smearing but converge more slowly with the k-mesh. The density, the spin and orbital moments and the elements' shares have a Gaussian smearing of 0.1 eV. The PAW data and the cutoff, of 528 eV, are the defaults of the DFT code.", "The remaining notes are on the crystal's structure and ground state.", "The magnetic order is undecided, since the lowest states are too close to rank with confidence.", "The energy above the hull isn't given."]}, "run_times": {"this_property": ["r²SCAN single point (9 atoms, 250 k-points, spin-polarised): 1.7 min on 4 vCPUs (Intel Xeon).", "NumPy and SciPy, dipolar sum over the spin density: 15 s on 4 vCPUs (Intel Xeon).", "r²SCAN single point with force-theorem magnetic anisotropy, continued from the converged state, 2 runs (9 atoms, 250 k-points, spin-polarised): 14 min (2,000-point k-mesh for the non-self-consistent bands) and 27 min (6,750-point k-mesh for the non-self-consistent bands) on 4 vCPUs (Intel Xeon).", "Together these used 2.8 vCPU-hours."]}}